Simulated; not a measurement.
{"formula": "Ca2CuO2Br2", "space_group": "I4/mmm", "property": "orbital make-up of the electronic states", "method": {"name": "r²SCAN+U+rVV10 (U = 3 eV on Cu), with Löwdin's projections of the states", "program": "our DFT code", "known_error": "In our tests on eleven compounds of Cr to Ni, VASP's U, which acts on other orbitals than our DFT code's, gave the d states 1 to 9 points more of the valence edge, in one made the lowest empty state another band's, and moved the d states' centre up by up to 0.4 eV and the anion's p down by up to 0.6 in the five where those were compared, while another choice of orbitals often changes a share by 10 to 60% of itself."}, "notes": ["Our DFT code projects the states on free atoms' orbitals, made orthogonal by Löwdin's method, and our own script averages over energy, so counts and shares are approximate.", "A shell's centre is the mean energy of the middle 80% of its filled states, over all its element's atoms, and its marks are the means around their 10% and 90% points. Its count includes its share of the bonds, so a formally empty shell has one too.", "What a shell has below the lowest energy that is counted, as in the 2s bands of N, O and F, is left out, so its count can be short.", "Energies are from the valence-band top, and states are counted down to −12 eV. A shell may have gaps between its marks, so its centre is a mean and needn't be a level. Weight in a distant band can pull a mark far out, and the centre too.", "The U lowers the filled states of the shell that it acts on and raises the empty ones, so these figures depend on its size.", "The shares of the highest filled and the lowest empty state are means over any states that are degenerate with them. Those within 0.3 eV can differ, since a flatter band nearby can outweigh that state.", "The rest of the states lies in shells that aren't named, such as most elements' outer s, or in no orbital, as between the atoms. Most metals' empty p shells aren't projected on, so their neighbours' counts and shares take in part of that weight.", "The empty d shell of Ca is projected on for the shares, and not for the counts.", "The d shell of Ca is wide enough to take in part of the neighbours' states, so its weight in the filled states can be too high.", "These states are calculated without spin–orbit coupling, which would split Br 4p.", "The remaining notes are on the crystal's structure and ground state.", "In our tests on ten oxides and oxychlorides of divalent Cu, the gap in r²SCAN with a U missed measured ones by 0.4 eV on average, and was from 1.0 too narrow to 0.4 too wide.", "r²SCAN+U+rVV10 can choose the wrong magnetic order, or give one to a crystal that really has none."], "caution": "The crystal's structure or ground state is in some doubt; see the notes after the results.", "values": {"filled_shells": {"Cu 3d": {"electrons_per_atom": 9.2, "centre_eV": -3.66, "lower_mark_eV": -5.5, "upper_mark_eV": -1.3}, "O 2p": {"electrons_per_atom": 5.3, "centre_eV": -2.76, "lower_mark_eV": -5.5, "upper_mark_eV": -1.0}, "Br 4p": {"electrons_per_atom": 5.7, "centre_eV": -2.4, "lower_mark_eV": -3.7, "upper_mark_eV": -1.2}}, "shares_within_0.3_eV_of_the_valence_band_top_percent": {"O 2p": 65, "Cu 3d": 24, "Br 4p": 5, "Ca 3d": 1, "the rest": 5}, "shares_within_0.3_eV_of_the_conduction_band_bottom_percent": {"Cu 3d": 65, "O 2p": 18, "Br 4p": 3, "Ca 3d": 1, "the rest": 13}, "shares_of_the_highest_filled_state_percent": {"O 2p": 73, "Cu 3d": 22, "Br 4p": 1, "the rest": 3}, "shares_of_the_lowest_empty_state_percent": {"Cu 3d": 67, "O 2p": 14, "Br 4p": 4, "Ca 3d": 1, "the rest": 15}}, "structure": {"cell": {"a": 3.855, "c": 17.116}, "sites": [["Ca", "4e", 0, 0, 0.4101], ["Cu", "2a", 0, 0, 0], ["O", "4c", 0, 0.5, 0], ["Br", "4e", 0, 0, 0.1717]], "relaxed_in": "r²SCAN+U+rVV10 (U = 3 eV on Cu)", "starting_structure": "a measured one from the Crystallography Open Database"}, "ground_state": {"method": "r²SCAN+U+rVV10", "program": "our DFT code", "energy_above_hull_meV_per_atom": 0, "magnetic_order": "antiferromagnetic"}, "notes_on_the_results": {"notes": ["The remaining notes are on the crystal's structure and ground state.", "The electrons with a U may settle in several states, and this is the lowest that a search found in this cell."]}, "run_times": {"this_property": ["Our DFT code, r²SCAN+U+rVV10 single point with density of states, 2 runs (14 atoms, 5×5×5 k-mesh, 1,210-point k-mesh for the density of states, spin-polarised): 63 s each on 16 vCPUs (AMD EPYC).", "Of these, the runs added for the analysis of the shells (methods run: r²SCAN+U+rVV10) used 17 vCPU-minutes.", "Of these, the runs added for the analysis of the band edges (methods run: r²SCAN+U+rVV10) used 17 vCPU-minutes.", "A calculation may also rest on runs that weren't added for it."]}}